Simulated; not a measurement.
{"formula": "Rb3Ag2Br7", "space_group": "I4/mmm", "property": "optical response and colour of a metal", "method": {"name": "r²SCAN+rVV10", "program": "dft", "known_error": "In our tests on 21 metals, its reflectance near 633 nm missed the measured one by 4 percentage points in the median, but by 19 to 28 in copper, TiN and AuAl₂, and in an earlier test by 38 in VN."}, "notes": ["The spectrum is that of independent particles, without local fields or spin–orbit coupling. The free electrons' damping isn't calculated, but taken as 0.1 eV. The transitions between bands are smeared by 0.1 eV, and their lifetimes, which would smooth peaks and dips, are left out.", "A reflectance is a flat surface's at normal incidence, and the colour is that of its mirror reflection in daylight. They and ε are means over polarisations. The film is free-standing and has that mean ε, and the sunlight is AM1.5G. The sphere is far smaller than the wavelength, and a value for a range is a mean over photon energy. The dip is the lowest clear local minimum from 390 to 750 nm, and its place is only rough.", "The lowest plasmon is taken as the first energy at which ε₁ rises through zero with an ε₂ under 2, or under 5 if that zero is sharp. The strongest peak of energy loss can lie far higher."], "caution": "Some of these results are doubtful; see the notes after them.", "structure": {"cell": {"a": 5.337, "c": 27.148}, "sites": [["Rb", "2a", 0, 0, 0], ["Rb", "4e", 0, 0, 0.1789], ["Ag", "4e", 0, 0, 0.402], ["Br", "2b", 0, 0, 0.5], ["Br", "4e", 0, 0, 0.3035], ["Br", "8g", 0, 0.5, 0.0928]], "relaxed_in": "r²SCAN+rVV10", "starting_structure": "a calculated one from the Alexandria database"}, "values": {"unscreened_plasma_energy_of_free_electrons_eV": 2.39, "least_unscreened_plasma_energy_over_polarisations_eV": 0.29, "polarisation_of_plasmon_and_onset": "across c", "lowest_plasmon_eV": 1.69, "interband_onset_eV": null, "width_of_clear_window_above_plasmon_eV": 0.0, "reflectance_percent": {"450 nm": 1, "550 nm": 5, "633 nm": 19, "650 nm": 26}, "permittivity_at_633_nm": {"ε1": 0.05, "ε2": 1.0}, "dip_in_reflectance": {"wavelength_nm": 450, "reflectance_percent": 1}, "interband_ε2": {"0.5 eV": 6.3, "0.75 eV": 7.4, "1 eV": 6.9, "1.25 eV": 5.8, "1.5 eV": 2.1, "2 eV": 0.89, "3 eV": 0.12, "5 eV": 0.72}, "colour_CIELAB": {"L*": 30, "a*": 21, "b*": 27, "C*": 34}, "sunlight_absorbed_by_an_opaque_piece_percent": 66, "daylight_through_a_10_nm_film_percent": 91, "width_of_hyperbolic_range_eV": 0.4, "absorption_of_a_small_sphere_in_water_um2_per_um3": {"400 to 700 nm": 9.8, "700 to 1350 nm": 33}, "mean_interband_ε2_from_800_to_2500_nm": 5.8}, "ground_state": {"method": "r²SCAN+rVV10", "program": "dft", "energy_above_hull_meV_per_atom": 1, "magnetic_order": "none"}, "notes_on_the_results": {"notes": ["The free electrons' plasma energy is 2.39 eV (2.9 across c and 0.3 along c). The plasmon is given for light polarised across c, where the crystal conducts best. With the transitions between bands, the lowest plasmon lies at 1.69 eV, where that polarisation's ε₁ rises through zero and ε₂, with the free electrons' part, is 1.6. By axis, the lowest plasmons are: 1.69 eV across c and 2.00 eV (a zero at 1.14 eV is too damped) along c.", "Up to 8 eV, the mean ε₂ of the transitions between bands has a local peak of 7.9 at 0.8 eV. For light polarised across c, the ε₂ of the transitions between bands is already over 1 at 0.3 eV, the lowest energy that is looked at, so no onset is given. But it falls under 1 higher up. Counting only energies below 5 eV, it stays there longest from 2.03 eV, and that stretch ends at 5.09 eV. It is over 1 at the plasmon, so no clear window, in which it would stay under 1, opens there.", "At 633 nm, by axis, ε is 0.23 + 1.2i across c and −0.32 + 0.63i along c. Depending on the polarisation, it reflects 13% across c and 32% along c, a contrast of 19 points.", "Between 0.5 and 5 eV, a small sphere of it in water absorbs with its most prominent peak at 1.12 eV, where its cross-section for each volume is 60 μm² per μm³ and ε is −3.6 + 1.4i for the polarisation that absorbs most. The sphere's plasmon needs ε₁ near −3.5 and a small ε₂.", "From 0.3 eV, the lowest energy that is looked at, to 0.70 eV the crystal is hyperbolic: ε₁ is negative for one polarisation and positive for another, and in both larger in size than ε₂. The loss matters least at 0.49 eV, where ε is −34 + 13i across c and 20 + 7.4i along c. Its upper end is set by the positive ε₁, and just beyond it ε is 16 + 16i along c.", "Along the direction that has next to no free electrons, ε₁ is negative near 1.5 eV, just above a strong transition between bands. Local fields would move that resonance up, and its lifetime, which the smearing here gives no far tail, would weaken it. So a contrast, a colour or a hyperbolic range that rests on it is unreliable.", "The remaining notes are on the crystal's structure and ground state.", "By the formula's charges, there are holes on its Ag or its anions, which r²SCAN+rVV10 may spread too far. So the real crystal may have moments or a gap, as most other salts with such holes do in our calculations."]}, "run_times": {"this_property": ["r²SCAN+rVV10 single point with independent-particle optics (12 atoms, 243 k-points, 162 bands, k·p interpolation between the k-points): 32 s on 16 vCPUs (AMD EPYC)."]}}